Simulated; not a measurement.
{"formula": "Ba6RhCuAu2", "space_group": "R3", "property": "electric field gradients and quadrupole couplings", "method": {"name": "r²SCAN", "program": "dft", "known_error": "These runs use's own PAW data, which differ from the ground state's."}, "notes": ["The gradients are for atoms at rest. Vzz is the tensor's principal value of largest size. A coupling is the size of eQVzz/h, for the isotope's tabulated quadrupole moment Q (Stone, IAEA, INDC(NDS)-0833, 2021). A site's number counts its element's sites in the structure's order.", "Spin–orbit coupling is left out, which can move the gradients at and beside Au. In our tests it moved some heavy elements' by next to nothing, and Bi's in Bi₂Se₃ by over half."], "caution": "Some of these results are doubtful; see the notes after them.", "values": {"sites": {"Ba1": {"Vzz_1e21_V_per_m2": 4.68, "asymmetry": 0.69, "isotope": "137Ba", "quadrupole_coupling_size_MHz": 26.7, "highest_NQR_line_MHz": 14.4}, "Ba2": {"Vzz_1e21_V_per_m2": 5.25, "asymmetry": 0.7, "isotope": "137Ba", "quadrupole_coupling_size_MHz": 30.0, "highest_NQR_line_MHz": 16.2}, "Rh": {"Vzz_1e21_V_per_m2": -0.02}, "Cu": {"Vzz_1e21_V_per_m2": -0.29, "asymmetry": 0.0, "isotope": "63Cu", "quadrupole_coupling_size_MHz": 1.57, "highest_NQR_line_MHz": 0.783}, "Au1": {"Vzz_1e21_V_per_m2": -1.01, "asymmetry": 0.0, "Vzz_axis": "along c", "isotope": "197Au", "quadrupole_coupling_size_MHz": 13.3, "highest_NQR_line_MHz": 6.67}, "Au2": {"Vzz_1e21_V_per_m2": -6.82, "asymmetry": 0.0, "Vzz_axis": "along c", "isotope": "197Au", "quadrupole_coupling_size_MHz": 90.2, "highest_NQR_line_MHz": 45.1}}}, "structure": {"cell": {"a": 8.011, "c": 22.518}, "sites": [["Ba", "9b", 0.009, 0.6954, 0], ["Ba", "9b", 0.0237, 0.3447, 0.5067], ["Rh", "3a", 0, 0, 0.9165], ["Cu", "3a", 0, 0, 0.419], ["Au", "3a", 0, 0, 0.0964], ["Au", "3a", 0, 0, 0.5912]], "relaxed_in": "r²SCAN", "starting_structure": "a calculated one from the Alexandria database"}, "ground_state": {"method": "r²SCAN", "program": "dft", "energy_above_hull_meV_per_atom": 69, "magnetic_order": "none"}, "notes_on_the_results": {"notes": ["At Au1, a coarser mesh of k-points changes the gradient by 6%.", "By Löwdin's projections in the DFT code, Au1's d orbitals hold 9.72 electrons, and dxy + dx²−y² − (dxz + dyz)/2 − dz² is 0.00, with z along the axis of Vzz; Au2's d orbitals hold 9.72 electrons, and dxy + dx²−y² − (dxz + dyz)/2 − dz² is −0.01, with z along the axis of Vzz. These counts move charge from anions to cations, so they compare only between sites with like neighbours, and to about 0.03 electron. A positive imbalance makes Vzz more positive, but uneven p orbitals, which aren't counted, often outweigh it.", "The gradient at Au1 and Au2 is less sure than the known error says. Those of linear gold(I) were 11 to 38% too small, and those of square-planar gold(III) up to 1.9 mm/s off, most of all where the measured one is near zero.", "At Ba1, Ba2, Rh and Cu, a coarser mesh of k-points may change the gradient by up to a quarter, or by 0.04 × 10²¹ V/m² where it is small.", "At Rh the asymmetry comes out as 0.00. Only Vzz is given as a value, and it shows only that the gradient is near zero, since in a metal so small a one may be mostly the k-mesh's noise."]}, "run_times": {"this_property": ["r²SCAN single point with electric field gradients (10 atoms, 10×10×10 k-mesh): 61 s on 16 vCPUs (Intel Xeon).", "r²SCAN single point with electric field gradients on a coarser k-mesh as a check (10 atoms, 448 k-points): 1.9 min on 4 vCPUs (Intel Xeon).", "r²SCAN single point (10 atoms, 6×6×6 k-mesh): 25 s on 16 vCPUs (AMD EPYC).", "Together these used 31 vCPU-minutes."]}}